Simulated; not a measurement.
{"material": "amorphous Si₈₇O₇C₆ at 2.470 g/cm³", "family": "covalent amorphous films", "design": {"base": "Si", "second": "C", "second_percent": 6, "third": "O", "third_percent": 7, "fourth": null, "fourth_percent": 0, "packing": 104}, "nominal_atomic_percent": {"C": 6.0, "O": 7.0, "Si": 87.0}, "method": "One cell of this glass, which learned potentials quenched from the melt and DFT then relaxed. One cell's values scatter about the glass's. Springs hindered gas molecules from forming while it was hot, and O from bonding to C or H. The density is an input. So fast a quench leaves far more dangling bonds than a real film has, and the composition may really crystallise or unmix. VASP then calculated the cells in r²SCAN+rVV10 at one k-point, without spin. A cell counts as relaxed if no force is over 0.15 eV/Å. A learned potential proposes how the ions follow a strain or a field, and directions in which it slides are pinned. That can leave one cell's modulus a fifth too high. The moduli are Voigt's averages, an upper bound. Neighbours are counted within 0.4 Å of the sum of their covalent radii but not across four-membered rings, and their means are over the atoms other than hydrogen. The mean bond length averages each kind of bond's median, and leaves out bonds to hydrogen. The formation energy is from the elements' crystals and molecules, whose runs had their own cutoff and k-meshes, with no correction. The electrons' responses are plain r²SCAN's. The spectrum is of independent electrons on a finer mesh, with the empty bands raised by HSE06's shift. The index is at 633 nm, from ε∞ in a finite field, with that spectrum's dispersion. A defect's absorption can pull a cell's index below √ε∞.", "check_against_measurements": {"summary": "Against measurements on deposited films, at their measured densities, this method's mean error, and its root-mean-square error in a change, were: Young's modulus 15% high and 31% (9 cases, and 4 with no value); index 31% high and 76% (10 cases, and 7 with no value); dielectric constant κ 4% low and 23% (13 cases, and 1 with no value). Over amorphous materials of all sorts, they were 1% high and 2% for 50 bond lengths, and 1% high and 13% for 53 coordination numbers. The index did no better than predicting no change. No formation energy or thermal conductivity was compared.", "properties": {"Young's modulus": {"bar": "missed, with an error in a change of 31%, against a bar of 22% and 143% for predicting no change", "least_change_taken_as_resolved": "37%"}, "dielectric constant κ": {"bar": "missed, with an error in a change of 23%, against a bar of 15% and 40% for predicting no change", "least_change_taken_as_resolved": "27%"}, "mean bond length": {"bar": "missed, with an error in a change of 2.7% among films, against a bar of 2% and 22% for predicting no change", "least_change_taken_as_resolved": "4%"}, "mean coordination number": {"bar": "missed, with an error in a change of 13% (15% among films), against a bar of 10% and 69% for predicting no change", "least_change_taken_as_resolved": "17%"}}, "failed": {"refractive index": "an error in a change of 76%, against a bar of 3.5% and 18% for predicting no change"}}, "atoms_in_the_cell": {"C": 6, "O": 7, "Si": 87}, "density_g_per_cm3": 2.47, "youngs_modulus_gpa": 111.659, "mean_coordination": 3.84, "mean_bond_length_angstrom": 2.242, "formation_energy_ev_per_atom": 0.014, "pressure_gpa": 2.113, "bulk_modulus_gpa": 85.256, "shear_modulus_gpa": 43.558, "failures": [], "structure_from_the_learned_potential": {"cubic_cell_side_angstrom": 12.088, "positions_angstrom": {"C": [[4.715, 8.753, 0.812], [3.96, 7.971, 10.394], [11.145, 4.77, 11.584], [0.657, 3.24, 1.73], [2.302, 10.466, 11.708], [7.168, 7.943, 10.99]], "O": [[4.672, 7.227, 5.279], [8.218, 10.795, 0.577], [7.227, 6.583, 4.928], [5.302, 3.398, 8.057], [7.302, 4.947, 8.991], [6.462, 8.045, 7.007], [5.82, 5.529, 6.852]], "Si": [[0.754, 2.104, 10.586], [10.357, 2.229, 3.777], [2.016, 8.456, 7.538], [5.615, 10.137, 3.701], [8.247, 0.074, 4.673], [6.957, 11.863, 0.72], [2.715, 6.163, 7.513], [10.547, 1.691, 9.567], [6.575, 4.339, 7.654], [11.735, 11.406, 6.556], [3.09, 8.72, 11.856], [10.626, 0.458, 0.816], [8.113, 6.762, 11.94], [4.662, 2.4, 10.884], [0.792, 5.234, 8.576], [11.151, 9.053, 2.46], [7.415, 5.587, 3.599], [9.767, 6.895, 7.558], [9.43, 8.397, 3.84], [5.39, 10.893, 10.964], [10.876, 11.662, 10.643], [10.976, 8.67, 0.211], [5.542, 5.378, 2.275], [0.375, 3.375, 7.196], [7.746, 1.278, 6.685], [2.931, 11.587, 1.069], [1.13, 4.07, 5.103], [7.753, 9.911, 4.489], [0.119, 6.065, 4.285], [0.386, 9.134, 5.986], [8.048, 9.126, 9.98], [0.528, 10.073, 11.237], [1.355, 0.258, 2.72], [5.171, 1.887, 2.85], [8.774, 6.855, 2.229], [0.758, 4.409, 10.759], [6.842, 1.47, 10.973], [8.179, 0.928, 9.059], [11.372, 11.316, 2.67], [2.596, 5.131, 11.992], [4.196, 8.342, 4.147], [11.158, 4.048, 1.244], [2.487, 3.568, 1.577], [0.554, 2.509, 3.423], [3.216, 10.398, 7.983], [2.814, 1.412, 9.854], [9.301, 10.172, 11.557], [10.829, 7.462, 5.551], [2.526, 11.54, 4.53], [9.028, 4.044, 4.43], [0.939, 7.775, 2.918], [4.064, 3.958, 3.341], [3.83, 1.715, 0.885], [2.174, 7.066, 1.09], [9.855, 3.786, 10.551], [8.957, 4.885, 8.613], [10.529, 0.082, 4.664], [6.584, 5.009, 0.222], [5.456, 10.989, 7.493], [5.002, 10.441, 1.485], [3.878, 6.448, 9.525], [10.424, 5.382, 2.995], [5.499, 8.527, 11.237], [7.142, 9.531, 6.684], [9.329, 2.224, 1.573], [9.058, 9.077, 7.948], [6.933, 11.068, 9.31], [4.323, 7.375, 2.024], [1.907, 11.965, 6.731], [4.212, 2.784, 6.928], [8.632, 3.476, 6.67], [0.448, 8.96, 9.183], [8.042, 3.237, 11.926], [10.856, 10.467, 8.481], [4.683, 4.76, 10.914], [2.216, 1.963, 7.691], [0.525, 1.645, 0.731], [3.363, 4.513, 5.573], [10.637, 1.921, 7.205], [11.396, 6.956, 9.163], [4.745, 0.108, 4.31], [2.082, 9.231, 4.329], [7.422, 1.186, 2.646], [3.202, 11.233, 10.224], [6.063, 6.865, 6.001], [10.45, 6.534, 11.282], [5.472, 0.929, 6.329]]}}, "structure_relaxed_by_dft": {"cubic_cell_side_angstrom": 12.088, "positions_angstrom": {"C": [[4.684, 8.761, 0.83], [3.935, 8.012, 10.352], [11.185, 4.794, 11.592], [0.69, 3.266, 1.719], [2.272, 10.491, 11.715], [7.131, 7.906, 10.958]], "O": [[4.706, 7.2, 5.291], [8.22, 10.776, 0.611], [7.258, 6.53, 4.973], [5.326, 3.37, 8.088], [7.343, 4.903, 9.054], [6.462, 8.041, 7.034], [5.849, 5.526, 6.915]], "Si": [[0.799, 2.134, 10.564], [10.39, 2.232, 3.771], [1.991, 8.446, 7.547], [5.622, 10.122, 3.68], [8.242, 0.045, 4.726], [6.976, 11.865, 0.75], [2.722, 6.171, 7.536], [10.557, 1.694, 9.621], [6.589, 4.33, 7.715], [11.746, 11.363, 6.434], [3.072, 8.736, 11.825], [10.648, 0.488, 0.762], [8.093, 6.757, 11.941], [4.669, 2.4, 10.867], [0.776, 5.265, 8.577], [11.149, 9.021, 2.442], [7.406, 5.589, 3.597], [9.755, 6.905, 7.509], [9.432, 8.368, 3.838], [5.361, 10.908, 10.961], [10.825, 11.616, 10.608], [10.963, 8.678, 0.194], [5.519, 5.406, 2.302], [0.334, 3.423, 7.203], [7.752, 1.279, 6.729], [2.926, 11.624, 1.071], [1.117, 4.069, 5.109], [7.753, 9.878, 4.469], [0.156, 6.064, 4.253], [0.392, 9.102, 5.956], [7.999, 9.12, 9.954], [0.49, 10.1, 11.242], [1.348, 0.26, 2.746], [5.145, 1.903, 2.833], [8.758, 6.85, 2.219], [0.806, 4.433, 10.748], [6.861, 1.464, 10.996], [8.208, 0.862, 9.096], [11.376, 11.288, 2.586], [2.648, 5.133, 11.981], [4.211, 8.312, 4.17], [11.248, 4.153, 1.27], [2.528, 3.591, 1.573], [0.573, 2.51, 3.423], [3.194, 10.387, 7.997], [2.827, 1.409, 9.791], [9.255, 10.147, 11.546], [10.853, 7.442, 5.524], [2.55, 11.521, 4.524], [9.012, 4.01, 4.423], [0.974, 7.787, 2.885], [4.047, 3.987, 3.375], [3.808, 1.734, 0.861], [2.157, 7.061, 1.045], [9.876, 3.783, 10.588], [8.992, 4.895, 8.627], [10.525, 0.041, 4.565], [6.594, 5.004, 0.28], [5.434, 11.005, 7.496], [5.009, 10.464, 1.451], [3.955, 6.475, 9.509], [10.403, 5.395, 3.03], [5.483, 8.523, 11.256], [7.102, 9.538, 6.66], [9.28, 2.151, 1.63], [9.035, 9.09, 7.92], [6.903, 11.045, 9.318], [4.284, 7.384, 2.034], [1.9, 11.958, 6.713], [4.22, 2.788, 6.944], [8.605, 3.494, 6.666], [0.418, 8.978, 9.185], [8.061, 3.239, 11.992], [10.855, 10.474, 8.387], [4.741, 4.766, 10.913], [2.187, 1.982, 7.636], [0.563, 1.668, 0.695], [3.336, 4.544, 5.629], [10.592, 1.973, 7.276], [11.352, 6.967, 9.148], [4.767, 0.106, 4.293], [2.105, 9.213, 4.337], [7.39, 1.151, 2.724], [3.166, 11.243, 10.214], [6.09, 6.845, 6.038], [10.43, 6.549, 11.288], [5.48, 0.936, 6.326]]}}, "run_times": ["melt and quenches on learned NEPs in LAMMPS, and an anneal on PET-MAD-S 1.6, 6 runs (100 atoms): 2,539 to 5,620 s each on 4 vCPUs (AMD EPYC, Intel Xeon).", "r²SCAN+rVV10 relaxation in VASP, 6 runs (100 atoms): 649 to 1,998 s each on 16 vCPUs (AMD EPYC).", "r²SCAN response to a field in VASP, 3 runs (100 atoms): 2,168 to 2,847 s each on 16 vCPUs (AMD EPYC, Intel Xeon).", "r²SCAN+rVV10 force constants in VASP, 3 runs (100 atoms): 930 to 2,437 s each on 16 vCPUs (AMD EPYC, Intel Xeon).", "r²SCAN+rVV10 elastic constants in VASP, 6 runs (100 atoms): 1,059 to 2,644 s each on 16 vCPUs (AMD EPYC, Intel Xeon).", "HSE06 levels in VASP, 4 runs (100 atoms): 94 to 214 s each on 16 vCPUs (AMD EPYC).", "r²SCAN optical spectrum in VASP, 4 runs (100 atoms): 751 to 921 s each on 16 vCPUs (AMD EPYC, Intel Xeon).", "r²SCAN response to a field in VASP, with no result: 257 s on 16 vCPUs (AMD EPYC)."]}